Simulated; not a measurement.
{"formula": "Ba6AsSe3S2", "space_group": "C2/m", "property": "refractive index and optical absorption", "method": {"name": "r²SCAN+rVV10 by independent particles, moved to HSE06's gap, without excitons, local fields, phonons or spin–orbit coupling", "program": "dft", "known_error": "We have no test on magnets, and in our tests on 54 other crystals with direct gaps over 1.2 eV, it missed the refractive index measured below the gap by 3% on average."}, "notes": ["The onsets share the error of HSE06's gap. We have no test on such magnets, and in our tests on 44 magnetic insulators of 3d metals HSE06 missed the measured gap by 0.7 eV on average.", "The remaining notes are on the crystal's structure and ground state.", "Where the moments lie on non-metals, the gap in r²SCAN+rVV10 can be far narrower than a hybrid functional's.", "r²SCAN+rVV10 can choose the wrong magnetic order, or give one to a crystal that really has none."], "caution": "Some of these results are doubtful; see the notes after them.", "values": {"refractive_index_at_long_wavelengths": 2.29, "electronic_permittivity": 5.24, "refractive_index_at_589_nm": 2.42, "refractive_index_at_589_nm_by_polarisation": {"at 4° from c": 2.3, "along b": 2.47, "nearly perpendicular to the bc plane": 2.48}, "birefringence_at_long_wavelengths": 0.045, "birefringence_at_589_nm": 0.178, "abbe_number": null, "onset_of_direct_absorption_at_1_per_μm_eV": 1.21, "onset_above_band_gap_eV": 0.05, "onset_of_direct_absorption_at_10_per_μm_eV": 1.46, "direct_absorption_at_589_nm_per_μm": 2.0, "efficiency_of_an_ideal_solar_cell_0.5_μm_thick_by_direct_absorption_percent": 21.1}, "structure": {"cell": {"a": 8.092, "b": 14.002, "c": 7.926, "beta": 109.72}, "sites": [["Ba", "4i", 0.2624, 0, 0.7563], ["Ba", "8j", 0.2463, 0.3281, 0.7561], ["As", "2a", 0, 0, 0], ["Se", "2d", 0, 0.5, 0.5], ["Se", "4h", 0, 0.1628, 0.5], ["S", "4g", 0, 0.3327, 0]], "relaxed_in": "r²SCAN+rVV10", "starting_structure": "a calculated one from the Alexandria database"}, "ground_state": {"method": "r²SCAN+rVV10", "program": "dft", "energy_above_hull_meV_per_atom": 79, "magnetic_order": "antiferromagnetic"}, "notes_on_the_results": {"notes": ["Every transition is moved up by 0.60 eV, which makes the least direct gap 1.19 eV, as in HSE06. The band gap in HSE06 is 1.16 eV, and without phonons nothing is absorbed between the two.", "The transition across r²SCAN+rVV10's least direct gap is weak: its Kane energy 2|p|²/m is 0.01 eV, as a mean over polarisations. That is summed over the 2 transitions within about 0.03 eV of the lowest. The first transition at that point whose mean Kane energy is 1 eV or more lies 2.34 eV higher.", "The polarisations' onsets lie close together: their spread, from where one reaches 1 per μm to where all do, is 0.01 eV.", "Up to 8 eV, the mean ε₂, smoothed by 0.1 eV, has peaks of 1.5 at 1.5 eV, 1.4 at 2.4 eV and 7.3 at 6.7 eV.", "Light of 589 nm lies above the direct gap, so the index there is the real part of a complex one, which we haven't tested and which can change fast with the wavelength. The mean index doesn't rise from 656 nm to 486, where it is 2.50 and 2.32, so it has no Abbe number.", "Sunlight (AM1.5G) offers 42.0 mA/cm² above the band gap of 1.16 eV, of which a film 500 nm thick on a mirror, with no reflection at its front, absorbs 26.8. With only the radiative loss of a perfect absorber with that gap, a film's efficiency would be 21.1%. That is as uncertain as the absorption near the edge.", "The shift exceeds the gap that it corrects, so the strength of the absorption near the edge is uncertain. Where that absorption is strong, the index is uncertain too, even at long wavelengths. In a magnet one shift for all transitions is crude, and those within an ion's own shell, which colour many such crystals, are missing."]}, "run_times": {"this_property": ["HSE06 single point with band energies (24 atoms, 12 k-points, bands at 7 k-points, spin-polarised): 2.6 min on 32 vCPUs (Intel Xeon).", "r²SCAN+rVV10 single point with independent-particle optics (24 atoms, 48 k-points, 24-point k-mesh for the optics, 339 bands, k·p interpolation between the k-points, spin-polarised): 3.8 min on 16 vCPUs (Intel Xeon).", "r²SCAN+rVV10 single point with independent-particle optics (24 atoms, 48 k-points, 1 k-point for the optics, 100 empty bands, spin-polarised): 3.5 min on 16 vCPUs (Intel Xeon).", "Together these used 3.4 vCPU-hours."]}}